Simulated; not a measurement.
{"property": "how strain changes a hop's barrier", "host": "fluorite-type CaF2", "formula": "CaF2", "defect": "an interstitial Mo", "symbol": "Mo_i", "method": "Plane-wave PAW DFT, in a supercell of 120 sites with one k-point away from Γ, Gaussian smearing of 0.01 eV and no symmetry, at 0 K and without vibrations, dispersion or spin–orbit coupling. The starts are the lowest form and the highest saddle of the lowest path for long-range travel that a search with elastic bands had found in r²SCAN, without strain and with an older build. r²SCAN relaxed the atoms to 0.005 eV/Å without strain, and to 0.01 at each strain of the series. The saddle, to twice those forces, came from a minimum-mode search that tested its curvature and order once but not its ends, and was mostly followed by relaxations across that mode and our own Newton steps along it. HSE06 and PBEsol each moved the atoms again, without strain. Each method has its own lattice and elastic constants, and its cutoff's middle is 570 eV in r²SCAN, 510 eV in HSE06 and 510 eV in PBEsol. Each relaxed cell was searched for lower electronic states, with an open shell's net spin held. A strained one starts from the unstrained structure and magnetic order, so another form may come lower under strain. Dipoles come from the stress less the perfect supercell's, averaged over the defect's own symmetry. Charged formation energies have Kumagai and Oba's correction, with r²SCAN's static permittivity and its slope in the strain. Their dipoles take the band edge's own slope, in place of the program's estimated offset. A barrier is a plain difference of energies.", "no_result": "In this supercell r²SCAN's search didn't end on that hop's saddle, above its lowest form.", "run_times": ["r²SCAN relaxation and search for lower states of the perfect supercell, in the DFT code (120 atoms): 142 s on 8 vCPUs (AMD EPYC).", "r²SCAN relaxation and search for lower states, in the DFT code (121 atoms): 421 s on 8 vCPUs (AMD EPYC 9755).", "r²SCAN relaxations and searches for lower states under strain of the perfect supercell, in the DFT code, 5 runs (120 atoms): 169 to 354 s each on 8 vCPUs (AMD EPYC).", "r²SCAN relaxations and searches for lower states under strain, in the DFT code (121 atoms): 3,199 s on 8 vCPUs (AMD EPYC 9755).", "r²SCAN saddle search and search for lower states, in the DFT code (121 atoms): 3,672 s on 8 vCPUs (AMD EPYC 9755).", "r²SCAN saddle searches and searches for lower states under strain, in the DFT code (121 atoms): 3,513 s on 8 vCPUs (AMD EPYC 9755).", "HSE06 relaxation and search for lower states of the perfect supercell, in the DFT code (120 atoms): 22 s on one H200.", "HSE06 relaxation and search for lower states, in the DFT code (121 atoms): 31 s on one H100.", "HSE06 saddle search and search for lower states, in the DFT code (121 atoms): 60 s on one H100.", "PBEsol relaxation and search for lower states of the perfect supercell, in the DFT code (120 atoms): 75 s on 8 vCPUs (AMD EPYC).", "PBEsol relaxation and search for lower states, in the DFT code (121 atoms): 131 s on 8 vCPUs (AMD EPYC 9755).", "PBEsol saddle search and search for lower states, in the DFT code (121 atoms): 207 s on 8 vCPUs (AMD EPYC 9755)."]}